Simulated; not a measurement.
{"subject": "Diffusion of one Nb adatom at an A step (with a square microfacet) of Al(111)", "series": ["Adatoms at an A step (with a square microfacet) of Al(111), in which the adatom changes", "Nb adatoms at an A step (with a square microfacet) of metals' close-packed faces, in which the substrate's metal changes"], "substrate": "The cell has Al₈₀ and one adatom, in 11.28 × 11.63 Å at 90°, and is 24.7 Å high. It was cut from the fcc crystal (a = 3.990 Å in r²SCAN+rVV10), with close-packed rows along x, and its lowest 40 atoms are held. The slab is the vicinal (3 2 2) face, whose straight steps have no kinks and lie only four or five rows apart. The clean slab was relaxed in each semilocal method, also from one random shake, which found nothing lower by over 0.02 eV. No other reconstruction was tried, whatever the real face does.", "method": {"r²SCAN+rVV10": "Plane-wave PAW in the DFT code, with a cutoff of 450 eV (the middle of a smooth one), 3 × 3 k-points centred on Γ, Gaussian smearing of 0.15 eV extrapolated to zero, and a dipole correction. Spin is collinear, with a free moment. Each site and saddle is converged to 0.03 eV/Å on DFT's own forces, and each saddle's DFT curvature along its path is negative or nearly zero, unless a doubt says otherwise. Forces had an SCF tolerance of 1e-6 eV an atom, which is looser than the default. Each energy had the default, and the program's search for lower electronic states.", "PBEsol": "Converged in the same way at its own lattice constant (+0.6%), with a cutoff of 420 eV. r²SCAN+rVV10's points didn't give its barriers, so it had a search of its own, from those paths.", "RPBE": "Converged in the same way at its own lattice constant (+1.9%), with a cutoff of 420 eV. Its points began at r²SCAN+rVV10's, and it had no search of its own for other sites or paths.", "search": "The learned potential PET-MAD-S v1.6.0, corrected to this case's 83 r²SCAN+rVV10 points, proposed the structures. From 20 unlike places it found 9 sites and traced 7 paths between sites, and 2 exchanges with one surface atom, of which DFT followed the lowest if it came within about 0.6 eV of the hops. Every energy here is DFT's, but which sites a saddle joins, and the stability of each point in other directions, rest on that corrected potential.", "left_out": "The energies have no zero-point or thermal part, and no spin–orbit coupling. The cell is neutral, and the surface has no defects but those named."}, "known_errors": ["Against 5 measured barriers along steps, r²SCAN+rVV10's median error is 35% (0.27 eV), and against 10 measured Ehrlich–Schwoebel barriers it is 0.15 eV (120% of their mean size), with 0.68 eV the worst. PBEsol's are 39% and 136%, and RPBE's 30% and 98%. Always guessing the median measured value would err by 18% and 0.05 eV (44%), so both miss our marks. It was noticed afterwards that one measured descent probably counts from a trap at the step's brink. Counted so, r²SCAN+rVV10's median error falls to 0.10 eV (85%), which still misses. Real steps have kinks, at which descent can be easier. On flat faces, mostly of metals, r²SCAN+rVV10's barriers have a median error of 26% against 87 measurements, which misses our mark of 20%.", "Against 26 measured adsorption energies of metal atoms, nearly all on metals, r²SCAN+rVV10's median error is 26% (0.53 eV; always guessing the measured median gives 15%), and it binds too strongly in 21. That misses our mark of 10%.", "A harder search from other starts, begun on another potential, was made for 7 random cases of this sort (1 slower one had not ended, and may do worse). It changed none of 27 barriers by over 0.03 eV, and 1 more had a value in only one of the searches. Rearranged structures are only met by chance, and it met one over 0.1 eV below the usual search's lowest in none of those cases.", "In 4 random cases at steps, one more layer with a finer k-mesh and more vacuum changed barriers by a mean of 0.02 eV (4% of their mean size) and at most 0.05 eV, and adsorption energies by a mean of 0.01 eV (1% or less of their mean size) and at most 0.01 eV. It changed one case's Ehrlich–Schwoebel barriers by more, from +0.09 to -0.06 eV by a hop, and from -0.07 to -0.16 by exchange. Wider terraces weren't tried. "], "meanings": "An adsorption energy is from the clean slab and the free atom, and is negative where the atom binds. The terrace's hop runs along the step, between the first and second rows behind the edge's own. A barrier for descending counts from the lowest site at the brink, or from the terrace's if the brink has none. An Ehrlich–Schwoebel barrier is the descent's saddle less that of the terrace's hop. In an exchange the adatom takes the place of an atom of the edge, and pushes it out to the step's foot. Exchange on the terrace and along the foot isn't covered, though on some (100) faces it is the terrace's easier move.", "doubts": ["Some of these results are doubtful; see the notes after them."], "energies_eV": {"barrier for hopping on the terrace": {"r²SCAN+rVV10": 0.132, "RPBE": 0.123}, "barrier for hopping along the step's foot": {"r²SCAN+rVV10": 0.464, "PBEsol": 0.401, "RPBE": 0.392}, "barrier for descending by a hop": {"r²SCAN+rVV10": 1.026, "RPBE": 1.274}, "Ehrlich–Schwoebel barrier, by a hop": {"r²SCAN+rVV10": 0.867, "RPBE": 0.901}, "barrier for descending by exchange": {"r²SCAN+rVV10": 0.015, "PBEsol": 0.058, "RPBE": 0.047}, "Ehrlich–Schwoebel barrier, by exchange": {"r²SCAN+rVV10": -0.145, "RPBE": -0.327}, "energy at the step's foot, from the terrace": {"r²SCAN+rVV10": -1.494, "RPBE": -1.368}, "adsorption energy at the step's foot": {"r²SCAN+rVV10": -5.155, "PBEsol": -6.02, "RPBE": -4.946}, "adsorption energy in the rearranged structure": {"r²SCAN+rVV10": -7.539}}, "not_found": ["PBEsol has no barrier for hopping on the terrace, as its search found no stable site or no path for that.", "PBEsol has no barrier for descending by a hop, as it didn't converge on a saddle at the top of the path."], "agreement_between_methods": ["The barrier for hopping along the step's foot spans 0.072 eV among these 3 methods, or 17% of their mean size.", "The adsorption energy at the step's foot spans 1.074 eV among these 3 methods, or 20% of their mean size.", "Of descent by a hop and descent by exchange, descent by exchange is lower in r²SCAN+rVV10 and RPBE.", "They agree on the sign of each energy that more than one of them gives."], "rates_per_second": {"about": "At 25, 100, 250 and 400 °C, for crossing one copy of that saddle from the site that its barrier counts from, by transition-state theory with no tunnelling or recrossing. Every method takes r²SCAN+rVV10's prefactors, which treat the adatom alone, on a held slab, as a quantum harmonic oscillator. The prefactors haven't been checked against measurements, and an error of 0.1 eV in a barrier changes a rate 49-fold at 25 °C and 5.6-fold at 400 °C.", "hopping on the terrace": {"prefactor": "2.4e12, 2.4e12, 2.4e12, 2.4e12 (from vibrations of 2.5, 3.4 and 4.7 THz at the site, and 3.2 and 5.0 THz across the saddle)", "note": "The barrier is under 3 kT from 250 °C in r²SCAN+rVV10 and RPBE. The motion is then no longer by separate hops, and the rate is only a scale.", "r²SCAN+rVV10": "1.4e10, 4.0e10, 1.3e11, 2.5e11", "RPBE": "2.0e10, 5.3e10, 1.6e11, 2.9e11", "fastest_over_slowest": "1.4, 1.3, 1.2, 1.2"}, "hopping along the step's foot": {"prefactor": "3.4e12, 3.4e12, 3.4e12, 3.4e12 (from vibrations of 4.0, 4.0 and 4.8 THz at the site, and 4.4 and 5.2 THz across the saddle)", "r²SCAN+rVV10": "4.9e4, 1.8e6, 1.1e8, 1.1e9", "PBEsol": "5.6e5, 1.3e7, 4.6e8, 3.3e9", "RPBE": "8.0e5, 1.7e7, 5.6e8, 3.9e9", "fastest_over_slowest": "16, 9.4, 4.9, 3.5"}, "descending by a hop": {"prefactor": "8.7e12, 8.6e12, 8.5e12, 8.4e12 (from vibrations of 3.9, 5.1 and 5.5 THz at the site, and 3.3 and 4.1 THz across the saddle)", "r²SCAN+rVV10": "4.0e-5, 1.2e-1, 1.1e3, 1.7e5", "RPBE": "2.5e-9, 5.3e-5, 4.5e0, 2.4e3", "fastest_over_slowest": "1.6e4, 2.2e3, 2.4e2, 72"}, "descending by exchange": {"prefactor": "2.4e12, 2.4e12, 2.4e12, 2.4e12 (assumed to be that for hopping on the terrace, so these rates may be tenfold off or more)", "note": "The barrier is under 3 kT from 25 °C in r²SCAN+rVV10, PBEsol and RPBE. The motion is then no longer by separate hops, and the rate is only a scale.", "r²SCAN+rVV10": "1.4e12, 1.5e12, 1.7e12, 1.9e12", "PBEsol": "2.5e11, 4.0e11, 6.7e11, 8.9e11", "RPBE": "3.9e11, 5.6e11, 8.5e11, 1.1e12", "fastest_over_slowest": "5.3, 3.8, 2.6, 2.1"}}, "sites_and_saddles_in_r²SCAN+rVV10": {"terrace site": {"nearest_neighbours_A": "2 Al at 2.57, 1 Al at 2.76, 1 Al at 2.90", "distance_beyond_the_edge's_row_A": -4.96, "height_over_the_edge's_row_A": 1.88, "most_displaced_atom_of_the_slab": "Al, by 0.33 Å", "adatom's_Hirshfeld_moment_muB": 2.34, "cell's_moment_muB": 2.37, "change_in_the_work_function_eV": -0.42, "atoms_around_the_adatom_A": "Nb 0.00 0.00 0.00; Al 1.59 -0.55 -1.94; Al -1.59 -0.55 -1.94; Al 0.00 1.81 -2.08; Al 0.00 -2.68 -1.11; Al 2.87 1.88 -2.25; Al -2.87 1.88 -2.25"}, "saddle on the terrace": {"energy_over_the_terrace_site_eV": 0.132, "nearest_neighbours_A": "1 Al at 2.48, 1 Al at 2.70, 1 Al at 2.71", "distance_beyond_the_edge's_row_A": -4.28, "height_over_the_edge's_row_A": 1.79, "most_displaced_atom_of_the_slab": "Al, by 0.47 Å", "adatom's_Hirshfeld_moment_muB": 2.25, "cell's_moment_muB": 2.25, "change_in_the_work_function_eV": -0.35, "adatom's_rough_share_of_the_motion_along_the_path": 0.63, "atoms_around_the_adatom_A": "Nb 0.00 0.00 0.00; Al 0.94 0.20 -2.29; Al -0.75 -2.24 -1.30; Al -2.09 0.12 -1.73; Al 2.01 -2.04 -1.14; Al -0.60 2.42 -1.97; Al 3.65 0.21 -1.86; Al 2.25 2.58 -2.31"}, "site at the brink": {"energy_over_the_terrace_site_eV": -0.027, "nearest_neighbours_A": "1 Al at 2.50, 2 Al at 2.60, 1 Al at 2.81", "distance_beyond_the_edge's_row_A": -0.81, "height_over_the_edge's_row_A": 1.24, "most_displaced_atom_of_the_slab": "Al, by 0.77 Å", "adatom's_Hirshfeld_moment_muB": 0.0, "change_in_the_work_function_eV": -0.44, "atoms_around_the_adatom_A": "Nb 0.00 0.00 0.00; Al 0.00 1.90 -1.63; Al 1.77 -1.67 -0.91; Al -1.77 -1.67 -0.91; Al 0.00 -0.61 -2.74; Al 2.50 1.02 -1.34; Al -2.50 1.02 -1.34"}, "saddle of the descent by a hop": {"energy_over_the_terrace_site_eV": 0.999, "nearest_neighbours_A": "2 Al at 2.62", "distance_beyond_the_edge's_row_A": 1.01, "height_over_the_edge's_row_A": 1.77, "most_displaced_atom_of_the_slab": "Al, by 0.19 Å", "adatom's_Hirshfeld_moment_muB": 3.54, "cell's_moment_muB": 3.56, "change_in_the_work_function_eV": -0.54, "adatom's_rough_share_of_the_motion_along_the_path": 0.81, "atoms_around_the_adatom_A": "Nb 0.00 0.00 0.00; Al -1.60 0.63 -1.98; Al 1.60 0.63 -1.98; Al 0.00 2.90 -2.34; Al -1.40 -1.53 -3.73; Al 1.40 -1.53 -3.73"}, "saddle of the descent by exchange": {"energy_over_the_terrace_site_eV": -0.012, "nearest_neighbours_A": "1 Al at 2.52, 1 Al at 2.59, 1 Al at 2.62, 1 Al at 2.83, 1 Al at 2.88", "distance_beyond_the_edge's_row_A": -0.72, "height_over_the_edge's_row_A": 1.27, "most_displaced_atom_of_the_slab": "Al, by 0.90 Å, with its neighbours 1 Nb at 2.59, 1 Al at 2.60, 1 Al at 2.61 Å", "adatom's_Hirshfeld_moment_muB": 0.8, "cell's_moment_muB": 0.88, "change_in_the_work_function_eV": -0.45, "adatom's_rough_share_of_the_motion_along_the_path": 0.31, "atoms_around_the_adatom_A": "Nb 0.00 0.00 0.00; Al 0.31 1.92 -1.60; Al -1.67 -1.70 -1.01; Al 1.98 -1.42 -0.95; Al 0.15 -0.56 -2.77; Al -2.26 1.10 -1.41; Al 2.94 1.27 -1.48"}, "site at the step's foot": {"energy_over_the_terrace_site_eV": -1.494, "nearest_neighbours_A": "2 Al at 2.62, 2 Al at 2.68, 1 Al at 2.74", "distance_beyond_the_edge's_row_A": 2.3, "height_over_the_edge's_row_A": -0.22, "most_displaced_atom_of_the_slab": "Al, by 0.14 Å", "adatom's_Hirshfeld_moment_muB": 1.23, "cell's_moment_muB": 1.19, "change_in_the_work_function_eV": -0.23, "atoms_around_the_adatom_A": "Nb 0.00 0.00 0.00; Al -1.49 0.15 -2.14; Al 1.49 0.15 -2.14; Al -1.47 2.23 -0.21; Al 1.47 2.23 -0.21; Al 0.00 -2.24 -1.57; Al 0.00 2.53 -2.64; Al -2.82 -2.23 -1.60; Al 2.82 -2.23 -1.60"}, "saddle along the step's foot": {"energy_over_the_terrace_site_eV": -1.029, "nearest_neighbours_A": "1 Al at 2.50, 2 Al at 2.71, 1 Al at 2.72", "distance_beyond_the_edge's_row_A": 2.75, "height_over_the_edge's_row_A": -0.44, "most_displaced_atom_of_the_slab": "Al, by 0.50 Å", "adatom's_Hirshfeld_moment_muB": 1.47, "cell's_moment_muB": 1.63, "change_in_the_work_function_eV": -0.2, "adatom's_rough_share_of_the_motion_along_the_path": 0.63, "atoms_around_the_adatom_A": "Nb 0.00 0.00 0.00; Al 0.00 0.78 -2.37; Al -1.41 -1.85 -1.39; Al 1.41 -1.85 -1.39; Al 0.00 2.71 -0.21; Al -2.67 0.55 -1.63; Al 2.67 0.55 -1.63; Al 2.82 2.73 -0.05; Al -2.82 2.73 -0.05"}, "rearranged structure": {"energy_over_the_terrace_site_eV": -3.877, "nearest_neighbours_A": "3 Al at 2.79, 1 Al at 2.80, 4 Al at 2.81, 2 Al at 2.82", "distance_beyond_the_edge's_row_A": 4.14, "height_over_the_edge's_row_A": -2.32, "most_displaced_atom_of_the_slab": "Al, by 2.84 Å, with its neighbours 1 Al at 2.72, 1 Al at 2.80, 2 Al at 2.81, 1 Nb at 2.81, 3 Al at 2.82, 1 Al at 2.86 Å", "adatom's_Hirshfeld_moment_muB": 0.0, "change_in_the_work_function_eV": 0.01, "atoms_around_the_adatom_A": "Nb 0.00 0.00 0.00; Al 1.40 0.32 -2.39; Al -1.40 0.32 -2.39; Al 0.00 2.10 1.84; Al 0.00 -2.06 -1.90; Al -2.81 -0.05 0.06; Al 2.81 -0.05 0.06; Al 1.46 2.36 -0.45; Al -1.46 2.36 -0.45; Al -1.40 -2.39 0.53; Al 1.40 -2.39 0.53; Al 0.00 2.75 -2.90; Al -2.84 -2.09 -1.95; Al 2.84 -2.09 -1.95"}}, "clean_surface": {"work_function_eV": {"r²SCAN+rVV10": 4.23, "PBEsol": 4.17, "RPBE": 4.04}}, "free_atom": {"moment_muB": {"r²SCAN+rVV10": 5.0, "PBEsol": 5.0, "RPBE": 5.0}, "has_fractional_occupations_in": ["PBEsol"]}, "notes_on_the_results": {"doubts": ["The search met a structure in which the atom has gone beneath the surface, or displaced or reacted with its atoms, and which is 2.38 eV lower in r²SCAN+rVV10 and 2.27 eV lower in PBEsol. So any barriers are those of a metastable adatom, and the barrier to that structure, which wasn't calculated, may be lower.", "The methods give the adatom unlike spins at its lowest site, with 1.2 μB in r²SCAN+rVV10, 0.0 μB in PBEsol and 0.0 μB in RPBE."]}, "run_times": ["r²SCAN+rVV10 relaxation of a bulk metal in the DFT code (1 atoms): 7 s on 8 vCPUs (AMD EPYC).", "r²SCAN+rVV10 relaxation of a clean slab (80 atoms): 116 s on 16 vCPUs (AMD EPYC).", "search for sites and paths on the learned potential PET-MAD-S v1.6.0 (81 atoms): 1,057 s on 8 vCPUs (AMD EPYC).", "r²SCAN+rVV10 single points that steer the search in the DFT code, 15 runs (81 atoms): 11 to 20 s each on one H100.", "search for sites and paths on the learned potential PET-MAD-S v1.6.0, corrected to the DFT points so far (81 atoms): 541 s on 16 vCPUs (Intel Xeon).", "search for sites and paths on the learned potential PET-MAD-S v1.6.0, corrected to the DFT points so far, 9 runs (81 atoms): 171 to 912 s each on 8 vCPUs (AMD EPYC, Intel Xeon).", "r²SCAN+rVV10 points that settle a minimum, and its search for lower states, in the DFT code, 9 runs (81 atoms): 31 to 64 s each on one H100.", "r²SCAN+rVV10 points that settle a saddle, and its search for lower states, in the DFT code, 7 runs (81 atoms): 34 to 75 s each on one H100.", "r²SCAN+rVV10 single point of a clean slab, with the search for lower states, in the DFT code (80 atoms): 119 s on 16 vCPUs (AMD EPYC).", "r²SCAN+rVV10 states of a free atom in the DFT code (1 atoms): 89 s on 8 vCPUs (AMD EPYC).", "r²SCAN+rVV10 single points for the adatom's vibrations in the DFT code, 6 runs (81 atoms): 23 to 36 s each on one H100.", "PBEsol relaxation of a bulk metal in the DFT code (1 atoms): 5 s on 8 vCPUs (AMD EPYC).", "PBEsol relaxation of a clean slab, 2 runs (80 atoms): 12 to 68 s each on 16 vCPUs (AMD EPYC).", "PBEsol single point of a clean slab, with the search for lower states, in the DFT code (80 atoms): 74 s on 16 vCPUs (AMD EPYC).", "PBEsol states of a free atom in the DFT code (1 atoms): 28 s on 8 vCPUs (AMD EPYC).", "PBEsol points that settle a minimum, and its search for lower states, in the DFT code, 4 runs (81 atoms): 31 to 60 s each on one H100.", "PBEsol points that settle a saddle, and its search for lower states, in the DFT code, 8 runs (81 atoms): 26 to 79 s each on one H100.", "PBEsol single points that steer the search in the DFT code, 2 runs (81 atoms): 16 to 17 s each on one H100.", "RPBE relaxation of a bulk metal in the DFT code (1 atoms): 6 s on 8 vCPUs (AMD EPYC).", "RPBE relaxation of a clean slab, 2 runs (80 atoms): 13 to 66 s each on 16 vCPUs (AMD EPYC).", "RPBE single point of a clean slab, with the search for lower states, in the DFT code (80 atoms): 107 s on 16 vCPUs (AMD EPYC).", "RPBE states of a free atom in the DFT code (1 atoms): 17 s on 8 vCPUs (AMD EPYC).", "RPBE points that settle a minimum, and its search for lower states, in the DFT code, 3 runs (81 atoms): 37 to 55 s each on one H100.", "RPBE points that settle a saddle, and its search for lower states, in the DFT code, 6 runs (81 atoms): 32 to 72 s each on one H100."]}